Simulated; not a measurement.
{"property": "formation energy and charge levels of a defect in a 2D semiconductor or insulator", "host": "monolayer SnSe (puckered)", "formula": "SnSe", "defect": "an adatom of K", "symbol": "K_ad", "series": ["Adatoms on monolayer SnSe, with what is put in changing", "Monolayers with K as an adatom, with the host changing"], "method": "Plane-wave PAW DFT in our DFT code, on a free-standing monolayer that repeats only in its plane, with no symmetry and no vibrations. r²SCAN+rVV10 made 80 rough relaxations in a cell of 48 sites at one k-point, from different sites, remade bonds, random moves and net spins, and from the lowest neutral shapes among 120 relaxations in a learned potential. The search had no starts from the learned potential PET-MAD. In 3,051 other cases its starts gave a neutral form over 0.1 eV (4% of a typical gap) below the other first starts' in 1.0%, and such a form of another defect in 2.4%. That test covered only neutral states. r²SCAN+rVV10 relaxed the lowest few at each charge in the main cell of 100 sites at Γ, and HSE06, which has no dispersion here, relaxed the lowest few of those, and each charge's shape at the next. r²SCAN+rVV10 also tried HSE06's lowest. rev-vdW-DF2 relaxed only r²SCAN+rVV10's lowest, or failing that HSE06's. Each of these three functionals has its own lattice, which is held. Forces were brought under 0.025 eV/Å. The charges from −2 to +2 were tried. The screened hybrid is a single point on HSE06's structure. It is r²SCAN with a share of exact exchange that follows the sheet's calculated screening, from 7% at short range to 100% at long range. Spin–orbit coupling is only in the values that name it, which are single points with any moment along the normal. Each listed charge's lowest state in the main cell was tested by our DFT code's search for lower electronic states. A charged cell is corrected to a lone defect by our own form of the dielectric-slab correction (after Komsa and others, Phys. Rev. X 4, 031044), with r²SCAN+rVV10's static polarisabilities and the far atoms' potentials.", "lab_check_and_known_error": "This kind missed its lab check for levels, sites and ionisation energies, and passed it for the type of doping. The levels were measured by tunnelling in Mo and W dichalcogenides on substrates, while these sheets are free, and are themselves uncertain by 0.1 to 0.35 eV. With spin–orbit shifts added, HSE06's one-electron levels missed 21 measured depths by 0.30 eV on average (14% of the gap, against a mark of 10%), mostly by being shallower, and ordered 87% of clearly different pairs rightly. Its charge transition levels missed 12 by 0.29 eV (15%), the screened hybrid's by 0.27 (14%), and both ordered only 55% rightly. HSE06 had the measured type of doping in 24 of 26 cases, and the site, shape or spin in 10 of 14, some of them measured on thicker crystals, and two hosts' ionisation energies missed by 3% on average. Before doubtful measurements were set aside those were 25 of 29, 10 of 15 and, for three hosts, 6%. No formation energy was checked against a measurement. In r²SCAN+rVV10, and mostly in Mo and W dichalcogenides, a cell about twice as large moved formation energies and levels by 0.02 eV on average (under 1% of the mean energy or gap), though a shallow carrier's can move by 0.2. In that functional VASP repeated 49 formation energies to 0.02 eV on average (0.7% of their mean size), and 99 levels to under 0.01 eV (0.3% of the gap). In 59 cases from across this kind, a search with three times the starts found an HSE06 state that was over 0.1 eV lower (4% of a typical gap) at 10 of 195 charges, by up to 0.85 eV, though at none in a Mo or W dichalcogenide.", "definitions": "A defect counts as named while its guests stay near their sites and no other atom leaves its own by most of a bond. Other defects of the same atoms, such as swaps, weren't searched in full. Charge transition levels are thermodynamic, between the lowest shapes and spins found at each charge, and include the weakly screened energy of charging a sheet in vacuum. Of the band gaps, only the screened hybrid's and G₀W₀'s have that energy too, so a level just beyond another method's edge (a negative depth) can be inside a free sheet's gap. The screened hybrid's depths can be a few tenths of an eV too large, as its gap is mostly wider than G₀W₀'s and lacks spin–orbit coupling. A substrate or a dielectric would narrow the gap, and make donors and acceptors shallower. A carrier spreads over the cell if its mean weight on the outer half of the atoms is over 60% of that on all. A charge that is only such a carrier isn't counted, and a method that doesn't hold a charge has no value for its levels. A defect that is positive at mid-gap acts as a donor, and one that is negative as an acceptor, while a neutral one may still be a deep trap. There two charges are given where a level lies within 0.1 eV, and a neutral defect's spread carrier counts as given up. The screening length is 2π times the in-plane polarisability. One-electron levels are Kohn–Sham eigenvalues above that method's valence band, aligned by the far atoms with no charge correction. They're among the ten bands on either side of the last filled one, less those that spread over the cell. Without spin or spin–orbit coupling each holds two electrons. HSE06's solid reservoirs have r²SCAN+rVV10's cells, which are scaled to its own minimum unless they hold layers, chains or molecules. In a limit that is rich in one of the host's elements, the monolayer sets the other's, and no further compound is considered. A method in which the monolayer is unstable against its elements has no such limits. Heights count from the bent sheet, and nearest atoms are in Å from the defect's middle, with z along the normal. Moments are Hirshfeld's. A small v is a vacancy.", "notes": ["At the charge +2, r²SCAN+rVV10 didn't hold a further hole at the defect.", "At the charge -1, HSE06 didn't hold a further electron at the defect.", "At the charge -2, r²SCAN+rVV10 didn't hold a further electron at the defect."], "host_values": {"lattice_constants_Å": {"HSE06": [4.196, 4.51], "r²SCAN+rVV10": [4.168, 4.492], "rev-vdW-DF2": [4.267, 4.393]}, "bonds_in_HSE06_Å": {"Sn–Se": [2.69, 2.82]}, "band_gap_eV": {"HSE06": 1.6, "screened hybrid": 2.19, "r²SCAN+rVV10": 1.39, "rev-vdW-DF2": 1.01, "r²SCAN+rVV10 with spin–orbit coupling": 1.3, "G₀W₀ from r²SCAN, on HSE06's structure": 2.22}, "valence_band_from_the_vacuum_eV": {"HSE06": -4.77, "screened hybrid": -5.08, "r²SCAN+rVV10": -4.65, "rev-vdW-DF2": -4.53, "r²SCAN+rVV10 with spin–orbit coupling": -4.64}, "static_screening_length_in_r²SCAN+rVV10_Å": 116.7, "carriers_trapped_by_the_perfect_sheet": {"about": "In the same cells and methods, the sheet with no defect was searched for a pair of holes or of electrons that traps itself, from joined atoms and broken bonds, and in HSE06 for a single carrier, from a few distortions. A positive depth means that they are lower trapped than in the band, and a negative one that the state is metastable. No barrier to trapping was calculated, and none of this was checked against a measurement.", "states": [{"carriers": "two electrons", "structure_in_HSE06": "Of the host's atoms, these have drawn together: Se–Sn from 3.37 to 2.87 Å, Se–Sn from 3.37 to 2.95 Å and Sn–Sn from 4.20 to 3.13 Å. Of the host's atoms, these have drawn apart: Se–Sn from 2.82 to 3.43 Å (×2). The sheet bends by 0.4 Å across the cell.", "transition": "(0/-2)", "below_the_conduction_band_eV": {"HSE06": -0.22, "screened hybrid": 0.1, "r²SCAN+rVV10": -0.31}}]}, "formation_energy_eV_per_formula_unit": {"HSE06": -0.79, "r²SCAN+rVV10": -0.65, "rev-vdW-DF2": -0.69}}, "formation_energy_when_neutral_eV": {"caution": "Some of these results are doubtful; see the notes after them.", "from bcc K": {"HSE06": -0.21, "r²SCAN+rVV10": -0.42, "rev-vdW-DF2": -0.38}, "notes_on_the_results": {"caution": ["A carrier spreads over the cell, so this value depends on the cell's size. In r²SCAN+rVV10 it moves by +0.31 eV from Γ to the zone's boundary."]}}, "energy_released_as_the_free_neutral_atom_joins_the_sheet_eV": {"HSE06": 1.05, "r²SCAN+rVV10": 1.34, "rev-vdW-DF2": 1.2}, "charge_with_the_Fermi_level_at_mid_gap": {"HSE06": "+1", "screened hybrid": "+1", "r²SCAN+rVV10": "+1", "rev-vdW-DF2": "+1"}, "charges_stable_within_the_gap": {"HSE06": [1, 0], "screened hybrid": [1, 0]}, "charge_transition_levels": [{"transition": "(+1/0)", "caution": "Some of these results are doubtful; see the notes after them.", "from_the_vacuum_eV": {"HSE06": -3.43, "screened hybrid": -3.36, "r²SCAN+rVV10": -3.5, "rev-vdW-DF2": -3.7, "r²SCAN+rVV10 with spin–orbit coupling": -3.53}, "above_the_valence_band_eV": {"HSE06": 1.35, "screened hybrid": 1.72, "r²SCAN+rVV10": 1.16, "rev-vdW-DF2": 0.84, "r²SCAN+rVV10 with spin–orbit coupling": 1.12}, "below_the_conduction_band_eV": {"HSE06": 0.25, "screened hybrid": 0.47, "r²SCAN+rVV10": 0.23, "rev-vdW-DF2": 0.17, "r²SCAN+rVV10 with spin–orbit coupling": 0.18}, "notes_on_the_results": {"caution": ["A carrier spreads over the cell, so this is a shallow, band-like level whose depth is mostly set by the cell's size, above all in the screened hybrid. In r²SCAN+rVV10 it moves by +0.30 eV from Γ to the zone's boundary."]}}], "agreement_of_the_methods": "HSE06, r²SCAN+rVV10 and rev-vdW-DF2 agree on the sign of the formation energy from the elements, and span 0.21 eV, or 50% of the largest. HSE06, screened hybrid, r²SCAN+rVV10 and rev-vdW-DF2 agree on its charge at mid-gap. From the vacuum, the 4 functionals' (+1/0) levels span 0.34 eV, or 21% of HSE06's gap.", "states": [{"charge": 1, "method": "HSE06", "net_spin_μB": 0, "structure": "One K lies 2.45 Å beyond the sheet's outer plane of atoms, with 2 Se at 3.33 Å and 2 Sn at 3.51 and 3.59 Å.", "Bader_charges_e": ["K +0.88"], "one_electron_levels_in_the_gap_eV": {"HSE06": [], "r²SCAN+rVV10 with spin–orbit coupling": []}, "charge_correction_eV": 0.65, "nearest_atoms": ["K 0.00 0.00 3.93", "Se -2.08 0.47 1.38", "Se 2.08 0.48 1.38", "Sn 0.00 -2.45 1.43", "Sn 0.00 2.49 1.35"], "next_states_found": [{"higher_by_eV": {"HSE06": 0.06}, "net_spin_μB": 0, "structure": "One K lies 2.51 Å beyond the sheet's outer plane of atoms, with 2 Se at 3.25 and 3.72 Å and 2 Sn at 3.51 Å."}]}, {"charge": 0, "method": "HSE06", "net_spin_μB": 1, "structure": "One K lies 2.35 Å beyond the sheet's outer plane of atoms, with 2 Se at 3.26 Å and 2 Sn at 3.46 and 3.53 Å.", "Bader_charges_e": ["K +0.86"], "electrons_spread_over_the_cell": 1, "one_electron_levels_in_the_gap_eV": {"HSE06": [], "r²SCAN+rVV10 with spin–orbit coupling": []}, "nearest_atoms": ["K 0.00 0.00 3.81", "Se -2.10 0.42 1.35", "Se 2.09 0.41 1.34", "Sn 0.01 -2.47 1.38", "Sn 0.03 2.49 1.31"], "next_states_found": [{"higher_by_eV": {"HSE06": 0.05}, "net_spin_μB": 1, "structure": "One K lies 2.39 Å beyond the sheet's outer plane of atoms, with 2 Se at 3.24 and 3.49 Å and 2 Sn at 3.43 Å."}]}], "lowest_neutral_shapes_of_the_search": [{"method": "r²SCAN+rVV10, roughly, in the small cell", "above_the_lowest_eV": 0.0, "net_spin_μB": 1, "structure": "One K lies 2.48 Å beyond the sheet's outer plane of atoms, in a hollow, with 2 Se at 3.35 and 3.38 Å and 2 Sn at 3.44 and 3.49 Å."}, {"method": "r²SCAN+rVV10, roughly, in the small cell", "above_the_lowest_eV": 0.03, "net_spin_μB": 1, "structure": "One K lies 2.61 Å beyond the sheet's outer plane of atoms, with 1 Se at 3.16 Å and 2 Sn at 3.62 Å."}], "run_times": ["r²SCAN+rVV10 single point in our DFT code (48 atoms): 23 s on 4 vCPUs (AMD EPYC).", "r²SCAN+rVV10 rough relaxations of the search, up to eight in turn, in our DFT code, 16 runs (49 atoms): 89 to 2,994 s each on 4 vCPUs (AMD EPYC 9755).", "relaxations with a learned potential, and not DFT (49 atoms): 2 s on one shared H100.", "r²SCAN+rVV10 single point in our DFT code, 4 runs (100 to 101 atoms): 43 to 320 s each on 16 vCPUs (AMD EPYC, AMD EPYC 9755).", "r²SCAN+rVV10 relaxation in our DFT code, 9 runs (101 atoms): 143 to 1,531 s each on 16 vCPUs (AMD EPYC 9755, Intel Xeon 6975P-C).", "HSE06 single point in our DFT code (100 atoms): 12 s on one H200.", "HSE06 relaxation in our DFT code, 6 runs (101 atoms): 19 to 31 s each on one H100.", "HSE06 search for a lower electronic state in our DFT code, 4 runs (101 atoms): 35 to 39 s each on one H100.", "r²SCAN+rVV10 search for a lower electronic state in our DFT code, 4 runs (101 atoms): 279 to 435 s each on 16 vCPUs (AMD EPYC 9755, Intel Xeon 6975P-C).", "screened hybrid single point in our DFT code (100 atoms): 36 s on one H200.", "screened hybrid single point with a search for a lower electronic state in our DFT code, 2 runs (101 atoms): 45 to 113 s each on one H100.", "rev-vdW-DF2 single point in our DFT code (100 atoms): 33 s on 16 vCPUs (AMD EPYC).", "rev-vdW-DF2 relaxation with a search for a lower electronic state in our DFT code, 2 runs (101 atoms): 157 to 343 s each on 16 vCPUs (AMD EPYC 9755).", "r²SCAN+rVV10 spin–orbit single point in our DFT code (100 atoms): 15 s on one H200.", "r²SCAN+rVV10 spin–orbit single point with a search for a lower electronic state in our DFT code, 2 runs (101 atoms): 14 to 35 s each on one H100."]}